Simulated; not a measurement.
{"formula": "Cs2SrPbBr6", "space_group": "P4/mmm", "property": "spin–orbit splittings at the band edges", "method": {"name": "r²SCAN with spin–orbit coupling", "program": "dft", "known_error": "In our tests on 11 semiconductors with no atom heavier than tellurium, r²SCAN's split-off energies were typically 5% under the measured ones (in Carrier and Wei, arXiv:cond-mat/0403409), while its gaps are usually too narrow, and its spin splittings have had only one test against measurement (Sakano et al., arXiv:1205.3005)."}, "notes": ["The bands, and so the gap, were made self-consistent with spin–orbit coupling, with no atom moved.", "The crystal has an inversion, which with time reversal keeps every level twofold, so no band's spins are split.", "The remaining notes are on the crystal's structure and ground state.", "Without spin–orbit coupling, the gap in r²SCAN+rVV10 of a halide of Tl or Pb is typically about 10% too narrow.", "With spin–orbit coupling a gap in r²SCAN+rVV10 is usually too narrow, so it needn't be nearer the real one than the gap without."], "structure": {"cell": {"a": 5.896, "c": 11.818}, "sites": [["Cs", "2g", 0, 0, 0.2527], ["Sr", "1c", 0.5, 0.5, 0], ["Pb", "1d", 0.5, 0.5, 0.5], ["Br", "2e", 0, 0.5, 0.5], ["Br", "2f", 0, 0.5, 0], ["Br", "2h", 0.5, 0.5, 0.2505]], "relaxed_in": "r²SCAN+rVV10", "starting_structure": "a calculated one from the Alexandria database"}, "values": {"r²SCAN_gap_without_the_coupling_eV": 2.58, "r²SCAN_gap_with_the_coupling_eV": 1.6, "valence_top_at": "A", "conduction_bottom_at": "A", "valence_spin_splitting_meV": 0, "valence_spin_splitting_coefficient_α_eV_Å": 0, "conduction_spin_splitting_meV": 0, "conduction_spin_splitting_coefficient_α_eV_Å": 0}, "ground_state": {"method": "r²SCAN+rVV10", "program": "dft", "energy_above_hull_meV_per_atom": 43, "magnetic_order": "none"}, "notes_on_the_results": {"notes": ["Without the coupling, the conduction edge at M has three levels within 1.20 eV. With it, the second pair of levels there lies 1.38 eV higher than the first, and the third 2.23 eV higher. The closest fit to one threefold level has a split-off energy of 1.59 eV. That doesn't count as a value, since levels so far apart may be unrelated, and fit by chance.", "Without the coupling, the valence edge isn't a threefold level that lies clear of the other bands, so it gets no split-off energy."]}, "run_times": {"this_property": ["r²SCAN single point, 2 runs (10 atoms): 15 s (100 k-points) and 17 s (32 k-points) on 4 vCPUs (Intel Xeon).", "r²SCAN single point with band energies, 6 runs (10 atoms, 32 k-points): from 10 s to 22 s (both of those: bands at 6 k-points) on 4 vCPUs (Intel Xeon), summing to 98 s.", "r²SCAN+SOC single point with band energies (10 atoms, 32 k-points, with a search for the band edges over many further k-points): 15 s on 16 vCPUs (Intel Xeon).", "Together these used 13 vCPU-minutes."]}}